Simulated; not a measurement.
{"series": "Responses to fields and strains: ZrO2 with 2 X on cation sites, in a cell of 32 formula units, as a (001) film at 0% strain", "what_changes": "the element X", "about": "These values are gathered from the members' own records, and the series may have further members that aren't given here. A pair of members is compared in the methods that have both. The methods disagree on it if two put it in opposite orders, each by more than any stated margin, and it's otherwise too close to tell if one is within that margin. Signs are counted likewise. A percentage is null where the mean size is within the margin. Agreement between methods doesn't show that they're right.", "quantities": [{"quantity": "the polar phase's static permittivity normal to the film", "methods_and_checks": ["DFT, for one domain at 0 K, from structures that the learned potential PET-MAD proposed. Each functional has its own relaxations. Against measurements, the static permittivity of stress-free cells in r²SCAN+rVV10 had errors of −31 to +145% (8 values) in HfO2 and its alloys and −11 to +27% (6 values) in ZrO2 and its alloys."], "members": [{"member": "Si", "note": "No value in r²SCAN+rVV10. It distorted past our own limits for counting it as that phase, or changed its variant."}, {"member": "Ge", "r²SCAN+rVV10": 31.1, "r²SCAN": 32.3, "PBEsol": 31.4, "LDA": 29.2}, {"member": "Ce", "r²SCAN+rVV10": 28.8, "r²SCAN": 29.7, "PBEsol": 29.7, "LDA": 27.8}, {"member": "Ti", "r²SCAN+rVV10": 30.6, "r²SCAN": 31.6, "PBEsol": 31.0, "LDA": 27.6}, {"member": "Sn", "r²SCAN+rVV10": 27.7, "r²SCAN": 29.0, "PBEsol": 28.3, "LDA": 26.0}], "agreement": {"margin": 0.3, "all methods": {"on_each_member's_sign": {"agree": 4, "disagree": 0}, "on_each_pair's_order": {"agree": 5, "disagree": 0, "too_close_to_tell": 1}}, "r²SCAN against r²SCAN+rVV10": {"on_each_member's_sign": {"agree": 4, "disagree": 0}, "on_each_pair's_order": {"agree": 6, "disagree": 0}, "mean_difference": 1.1, "mean_absolute_difference_as_percent_of_the_mean_size": 3.7, "mean_absolute_difference_in_changes_between_members_as_percent_of_their_mean_size": 11.7}, "PBEsol against r²SCAN+rVV10": {"on_each_member's_sign": {"agree": 4, "disagree": 0}, "on_each_pair's_order": {"agree": 6, "disagree": 0}, "mean_difference": 0.55, "mean_absolute_difference_as_percent_of_the_mean_size": 1.9, "mean_absolute_difference_in_changes_between_members_as_percent_of_their_mean_size": 16.7}, "LDA against r²SCAN+rVV10": {"on_each_member's_sign": {"agree": 4, "disagree": 0}, "on_each_pair's_order": {"agree": 5, "disagree": 0, "too_close_to_tell": 1}, "mean_difference": -1.9, "mean_absolute_difference_as_percent_of_the_mean_size": 6.4, "mean_absolute_difference_in_changes_between_members_as_percent_of_their_mean_size": 51.7}}}, {"quantity": "the polar phase's e33, in C/m²", "methods_and_checks": ["DFT, for one domain at 0 K, from structures that the learned potential PET-MAD proposed. Each functional has its own relaxations. Signs are for an axis along the polarisation, as counted from the fluorite structure. This quantity wasn't checked against measurements in HfO2 or ZrO2."], "members": [{"member": "Si", "note": "No value in r²SCAN+rVV10. It distorted past our own limits for counting it as that phase, or changed its variant."}, {"member": "Ge", "r²SCAN+rVV10": -1.88, "r²SCAN": -1.74, "PBEsol": -1.76, "LDA": -1.95}, {"member": "Ce", "r²SCAN+rVV10": -1.77, "r²SCAN": -1.56, "PBEsol": -1.65, "LDA": -1.89}, {"member": "Ti", "r²SCAN+rVV10": -2.17, "r²SCAN": -1.94, "PBEsol": -1.98, "LDA": -1.94}, {"member": "Sn", "r²SCAN+rVV10": -2.06, "r²SCAN": -2.01, "PBEsol": -1.89, "LDA": -1.98}], "agreement": {"margin": 0.015, "all methods": {"on_each_member's_sign": {"agree": 4, "disagree": 0}, "on_each_pair's_order": {"agree": 4, "disagree": 1, "too_close_to_tell": 1}}, "r²SCAN against r²SCAN+rVV10": {"on_each_member's_sign": {"agree": 4, "disagree": 0}, "on_each_pair's_order": {"agree": 5, "disagree": 1}, "mean_difference": 0.158, "mean_absolute_difference_as_percent_of_the_mean_size": 8.0, "mean_absolute_difference_in_changes_between_members_as_percent_of_their_mean_size": 44.2}, "PBEsol against r²SCAN+rVV10": {"on_each_member's_sign": {"agree": 4, "disagree": 0}, "on_each_pair's_order": {"agree": 6, "disagree": 0}, "mean_difference": 0.15, "mean_absolute_difference_as_percent_of_the_mean_size": 7.6, "mean_absolute_difference_in_changes_between_members_as_percent_of_their_mean_size": 18.8}, "LDA against r²SCAN+rVV10": {"on_each_member's_sign": {"agree": 4, "disagree": 0}, "on_each_pair's_order": {"agree": 4, "disagree": 1, "too_close_to_tell": 1}, "mean_difference": 0.03, "mean_absolute_difference_as_percent_of_the_mean_size": 6.3, "mean_absolute_difference_in_changes_between_members_as_percent_of_their_mean_size": 87.0}}}, {"quantity": "the polar phase's d33 with its plane clamped, in pm/V", "methods_and_checks": ["DFT, for one domain at 0 K, from structures that the learned potential PET-MAD proposed. Each functional has its own relaxations. Signs are for an axis along the polarisation, as counted from the fluorite structure. This quantity wasn't checked against measurements in HfO2 or ZrO2."], "members": [{"member": "Si", "note": "No value in r²SCAN+rVV10. It distorted past our own limits for counting it as that phase, or changed its variant."}, {"member": "Ge", "r²SCAN+rVV10": -4.96, "r²SCAN": -4.61, "PBEsol": -4.81, "LDA": -5.13}, {"member": "Ce", "r²SCAN+rVV10": -4.84, "r²SCAN": -4.2, "PBEsol": -4.64, "LDA": -5.16}, {"member": "Ti", "r²SCAN+rVV10": -6.11, "r²SCAN": -5.44, "PBEsol": -5.72, "LDA": -5.29}, {"member": "Sn", "r²SCAN+rVV10": -5.67, "r²SCAN": -5.56, "PBEsol": -5.34, "LDA": -5.4}], "agreement": {"margin": 0.05, "all methods": {"on_each_member's_sign": {"agree": 4, "disagree": 0}, "on_each_pair's_order": {"agree": 4, "disagree": 1, "too_close_to_tell": 1}}, "r²SCAN against r²SCAN+rVV10": {"on_each_member's_sign": {"agree": 4, "disagree": 0}, "on_each_pair's_order": {"agree": 5, "disagree": 1}, "mean_difference": 0.442, "mean_absolute_difference_as_percent_of_the_mean_size": 8.2, "mean_absolute_difference_in_changes_between_members_as_percent_of_their_mean_size": 43.6}, "PBEsol against r²SCAN+rVV10": {"on_each_member's_sign": {"agree": 4, "disagree": 0}, "on_each_pair's_order": {"agree": 6, "disagree": 0}, "mean_difference": 0.268, "mean_absolute_difference_as_percent_of_the_mean_size": 5.0, "mean_absolute_difference_in_changes_between_members_as_percent_of_their_mean_size": 18.8}, "LDA against r²SCAN+rVV10": {"on_each_member's_sign": {"agree": 4, "disagree": 0}, "on_each_pair's_order": {"agree": 4, "disagree": 1, "too_close_to_tell": 1}, "mean_difference": 0.15, "mean_absolute_difference_as_percent_of_the_mean_size": 7.3, "mean_absolute_difference_in_changes_between_members_as_percent_of_their_mean_size": 85.4}}}, {"quantity": "the tetragonal phase's static permittivity normal to the film, with its fourfold axis in the film's plane", "methods_and_checks": ["DFT, for one domain at 0 K, from structures that the learned potential PET-MAD proposed. Each functional has its own relaxations. Against measurements, the static permittivity of stress-free cells in r²SCAN+rVV10 had errors of −31 to +145% (8 values) in HfO2 and its alloys and −11 to +27% (6 values) in ZrO2 and its alloys."], "members": [{"member": "Si", "note": "In every method the tetragonal cell has distorted with the cell's own period, and only 53% of the Hf and Zr that could have eight bonds keep them. That can halve its permittivity.", "r²SCAN+rVV10": 41.2, "r²SCAN": 46.8, "PBEsol": 45.1, "LDA": 36.9}, {"member": "Ge", "note": "In r²SCAN the tetragonal cell has distorted with the cell's own period, and only 53% of the Hf and Zr that could have eight bonds keep them. That can halve its permittivity. The other methods are in a less distorted form.", "r²SCAN+rVV10": 48.7, "r²SCAN": 44.7, "PBEsol": 51.6, "LDA": 47.1}, {"member": "Ce", "r²SCAN+rVV10": 67.3, "r²SCAN": 79.9, "PBEsol": 73.0, "LDA": 55.1}, {"member": "Ti", "r²SCAN+rVV10": 69.1, "r²SCAN": 74.8, "PBEsol": 72.0, "LDA": 61.8}, {"member": "Sn", "r²SCAN+rVV10": 77.8, "r²SCAN": 99.2, "PBEsol": 83.5, "LDA": 62.1}], "agreement": {"margin": 0.6, "all methods": {"on_each_member's_sign": {"agree": 5, "disagree": 0}, "on_each_pair's_order": {"agree": 7, "disagree": 2, "too_close_to_tell": 1}}, "r²SCAN against r²SCAN+rVV10": {"on_each_member's_sign": {"agree": 5, "disagree": 0}, "on_each_pair's_order": {"agree": 8, "disagree": 2}, "mean_difference": 8.26, "mean_absolute_difference_as_percent_of_the_mean_size": 16.2, "mean_absolute_difference_in_changes_between_members_as_percent_of_their_mean_size": 61.8}, "PBEsol against r²SCAN+rVV10": {"on_each_member's_sign": {"agree": 5, "disagree": 0}, "on_each_pair's_order": {"agree": 9, "disagree": 1}, "mean_difference": 4.22, "mean_absolute_difference_as_percent_of_the_mean_size": 6.9, "mean_absolute_difference_in_changes_between_members_as_percent_of_their_mean_size": 9.0}, "LDA against r²SCAN+rVV10": {"on_each_member's_sign": {"agree": 5, "disagree": 0}, "on_each_pair's_order": {"agree": 9, "disagree": 0, "too_close_to_tell": 1}, "mean_difference": -8.22, "mean_absolute_difference_as_percent_of_the_mean_size": 13.5, "mean_absolute_difference_in_changes_between_members_as_percent_of_their_mean_size": 38.6}}}, {"quantity": "the monoclinic phase's static permittivity normal to the film, with its long axis (when stress-free) along the film's normal and its twofold axis in the film's plane", "methods_and_checks": ["DFT, for one domain at 0 K, from structures that the learned potential PET-MAD proposed. Each functional has its own relaxations. Against measurements, the static permittivity of stress-free cells in r²SCAN+rVV10 had errors of −31 to +145% (8 values) in HfO2 and its alloys and −11 to +27% (6 values) in ZrO2 and its alloys."], "members": [{"member": "Si", "r²SCAN+rVV10": 17.1, "r²SCAN": 17.5, "PBEsol": 17.8, "LDA": 16.8}, {"member": "Ge", "r²SCAN+rVV10": 16.9, "r²SCAN": 17.5, "PBEsol": 17.6, "LDA": 16.4}, {"member": "Ce", "r²SCAN+rVV10": 17.4, "r²SCAN": 17.7, "PBEsol": 18.0, "LDA": 16.9}, {"member": "Ti", "r²SCAN+rVV10": 17.2, "r²SCAN": 17.7, "PBEsol": 17.8, "LDA": 16.7}, {"member": "Sn", "r²SCAN+rVV10": 16.3, "r²SCAN": 16.7, "PBEsol": 16.9, "LDA": 16.0}], "agreement": {"margin": 0.2, "all methods": {"on_each_member's_sign": {"agree": 5, "disagree": 0}, "on_each_pair's_order": {"agree": 4, "disagree": 0, "too_close_to_tell": 6}}, "r²SCAN against r²SCAN+rVV10": {"on_each_member's_sign": {"agree": 5, "disagree": 0}, "on_each_pair's_order": {"agree": 4, "disagree": 0, "too_close_to_tell": 6}, "mean_difference": 0.44, "mean_absolute_difference_as_percent_of_the_mean_size": 2.6, "mean_absolute_difference_in_changes_between_members_as_percent_of_their_mean_size": 28.0}, "PBEsol against r²SCAN+rVV10": {"on_each_member's_sign": {"agree": 5, "disagree": 0}, "on_each_pair's_order": {"agree": 5, "disagree": 0, "too_close_to_tell": 5}, "mean_difference": 0.64, "mean_absolute_difference_as_percent_of_the_mean_size": 3.8, "mean_absolute_difference_in_changes_between_members_as_percent_of_their_mean_size": 12.0}, "LDA against r²SCAN+rVV10": {"on_each_member's_sign": {"agree": 5, "disagree": 0}, "on_each_pair's_order": {"agree": 6, "disagree": 0, "too_close_to_tell": 4}, "mean_difference": -0.42, "mean_absolute_difference_as_percent_of_the_mean_size": 2.5, "mean_absolute_difference_in_changes_between_members_as_percent_of_their_mean_size": 24.0}}}]}